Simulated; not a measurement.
{"formula": "RaPu(PO4)2", "space_group": "C2/c", "property": "refractive index and optical absorption", "method": {"name": "r²SCAN by independent particles, moved to HSE06's gap, without excitons, local fields, phonons or spin–orbit coupling", "program": "dft", "known_error": "We have no test on magnets, and in our tests on 54 other crystals with direct gaps over 1.2 eV, it missed the refractive index measured below the gap by 3% on average."}, "notes": ["Spin–orbit coupling, which is left out, splits a partly filled f shell, and may change the gap and this spectrum markedly.", "The onsets share the error of HSE06's gap. We have no test on such magnets, and in our tests on four magnetic dioxides of actinides HSE06 missed the measured gap by 0.3 eV on average.", "Coordinates of k are in the reciprocal axes of the conventional cell.", "The remaining notes are on the crystal's structure and ground state.", "Nearly all the compounds of Ra from which the hull is built are copies of like elements' compounds, so a missing competing phase is likelier than usual.", "A partly filled 5f shell has several states in r²SCAN, and a calculation can end in one that is up to 0.1 eV per atom above the lowest, with another gap and another ranking of the magnetic orders.", "r²SCAN puts the filled 5f levels of plutonium too high and the empty ones too low, so the real gap may be much wider than r²SCAN's, as it was by 1.5 to 2 eV in our tests of three dioxides.", "With spin–orbit coupling a gap in r²SCAN is usually too narrow, so it needn't be nearer the real one than the gap without.", "r²SCAN can choose the wrong magnetic order, or give one to a crystal that really has none."], "caution": "Some of these results are doubtful; see the notes after them.", "values": {"refractive_index_at_long_wavelengths": 1.83, "electronic_permittivity": 3.34, "refractive_index_at_589_nm": 1.87, "refractive_index_at_589_nm_by_polarisation": {"nearly perpendicular to the bc plane": 1.83, "along b": 1.89, "at 5° from c": 1.89}, "birefringence_at_long_wavelengths": 0.05, "birefringence_at_589_nm": 0.06, "abbe_number": 27, "onset_of_direct_absorption_at_1_per_μm_eV": 3.31, "onset_above_band_gap_eV": 0.05, "onset_of_direct_absorption_at_10_per_μm_eV": 4.37, "direct_absorption_at_589_nm_per_μm": 0, "efficiency_of_an_ideal_solar_cell_0.5_μm_thick_by_direct_absorption_percent": 2.0}, "structure": {"cell": {"a": 13.083, "b": 5.364, "c": 9.398, "beta": 102.59}, "sites": [["Ra", "4c", 0.25, 0.25, 0], ["Pu", "4e", 0, 0.1786, 0.25], ["P", "8f", 0.0879, 0.2614, 0.6125], ["O", "8f", 0.0273, 0.1833, 0.9075], ["O", "8f", 0.1083, 0.4825, 0.1861], ["O", "8f", 0.1212, 0.276, 0.4648], ["O", "8f", 0.1488, 0.0502, 0.7074]], "relaxed_in": "r²SCAN", "starting_structure": "a guess, made by putting other elements into another crystal's structure, with its cell estimated from like compounds, by learned potentials and a fit to DFT's volumes"}, "ground_state": {"method": "r²SCAN", "program": "dft", "energy_above_hull_meV_per_atom": 0, "magnetic_order": "ferromagnetic", "kind_of_order_is_decided_in_this_method": false}, "notes_on_the_results": {"notes": ["Every transition is moved up by 1.64 eV, which makes the least direct gap 3.29 eV, as in HSE06. The band gap in HSE06 is 3.26 eV, and without phonons nothing is absorbed between the two.", "The transition across r²SCAN's least direct gap, at the zone-boundary point k = (1, 0, 0), is weak: its Kane energy 2|p|²/m is 0.02 eV, as a mean over polarisations. No transition at that point up to 3.0 eV higher has a mean Kane energy of 1 eV.", "Some polarisation reaches 1 per μm at 3.30 eV, and at 3.54 eV all of them do, a spread of 0.24 eV. The first polarisation lies at 45° from c and the last at 26° from a, 83° apart. In between, the strongest absorption falls back to 1.7 per μm, at 3.46 eV.", "Up to 10 eV, the mean ε₂, smoothed by 0.1 eV, has peaks of 1.1 at 4.6 eV, 1.2 at 6.2 eV and 1.0 at 8.2 eV.", "The shift exceeds the gap that it corrects, so the strength of the absorption near the edge is uncertain. Where that absorption is strong, the index is uncertain too, even at long wavelengths. In a magnet one shift for all transitions is crude, and those within an ion's own shell, which colour many such crystals, are missing. With Pu, spin–orbit coupling could lower the edge by anything from almost nothing to about 1.2 eV, and no value from this spectrum is corrected for that. If p, d or f levels of Pu form a band edge, spin–orbit coupling mixes them, which can brighten a weak or forbidden transition, though not one that parity forbids, and can shrink the spread between polarisations. r²SCAN misplaces the f levels of Pu, so the transitions from or to them are unreliable.", "The remaining notes are on the crystal's structure and ground state.", "The ground state's moments on plutonium are the spins alone, without the orbital moments that spin–orbit coupling brings. The real moments on plutonium, and their order, may be quite different, or they may vanish.", "The magnetic order is undecided, since the lowest states are too close to rank with confidence."]}, "run_times": {"this_property": ["HSE06 single point with band energies, 2 runs (24 atoms, 24 k-points, bands at 7 k-points, spin-polarised): 11 to 13 min each on 32 vCPUs (Intel Xeon).", "PBEsol+U single point, 2 runs (24 atoms, 9 k-points, spin-polarised): 14 to 27 s each on 4 vCPUs (Intel Xeon).", "PBEsol+U search for the lowest filling of the orbitals (24 atoms, 9 k-points, spin-polarised, light settings): 91 s on 4 vCPUs (Intel Xeon).", "r²SCAN single point with independent-particle optics, 2 runs (24 atoms, 120 k-points, spin-polarised): 1.8 min (1 k-point for the optics, 68 empty bands) and 20 min (104 empty bands, k·p interpolation between the k-points) on 16 vCPUs (Intel Xeon).", "Together these used 19 vCPU-hours."]}}